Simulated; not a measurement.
{"step": "CH3CH2OH* → CH3CH2O* + H*", "face": "Mo(110)", "about": "Part of a network of reactions for the thermal atomic layer deposition of Mo on itself. The slab was cut from the crystal at rev-vdW-DF2's lattice (a = 3.149 Å), and is 6.7 Å thick, with its lowest 50% of atoms held. In rev-vdW-DF2's tests of this slab with Cl, CO and an adatom, a finer k-mesh than the energies' moved an energy of adsorption by up to 0.03 eV (1.5%), a wider cell (where the site was the same) by 0.02 eV (0.8%), and more held layers by 0.02 eV (0.9%), where the percentages are of those energies' mean size. ", "method": "Plane-wave PAW DFT in our DFT code. rev-vdW-DF2 made the structures and vibrations, from starts that learned potentials proposed, and r²SCAN+rVV10, optB88-vdW and RPBE are single points on those structures. optB88-vdW is close kin to rev-vdW-DF2, so their agreement shows little, and RPBE has no dispersion, so it binds large fragments too weakly. A star marks what is adsorbed. Each fragment is alone in its cell on a clean face, where a film that grows is crowded and rough. Energies are electronic, with no zero-point energy unless they say so. The slab is Mo64, with its lowest 32 atoms held, in a cell of 1.12 nm² by 25 Å, with a dipole correction. Its k-mesh is 2×2 shifted for structures and 3×3 for energies, which are extrapolated from a Gaussian smearing of 0.2 eV. Each energy had a search for lower electronic states. rev-vdW-DF2's also tested for a magnet, and the other methods have spin only where it found one. Wavenumbers are with the slab held still, so by the reduced mass the stretch of a bond to one of its atoms is too low, by up to about half where that atom is much the lighter. Reactants and products are each at their lowest found, and apart, from runs that aren't among those timed here. Free molecules and solids were relaxed in rev-vdW-DF2 too, in cells and meshes of their own, and each method has one cutoff for them and the slab. Atoms count as bonded within 1.22 times the sum of their covalent radii plus 0.1 Å, and hollows of different stacking aren't told apart.", "search": "The learned potential PET-MAD began 18 scans and 40 guesses with the bonds half made, and refined the lowest, which it also tried at 24 other places. Another learned potential climbed from 32 copies of the lowest tops. DFT tried 4 of the lowest paths, and a lower one may exist. Moves between sites and conformers are taken to be faster than the step. One calculator jumped between all these structures, which is the likely cause of any warning on its trajectory's energy.", "known_errors": ["Against 15 barriers of small molecules on Ru, Rh, Ir and NiAl, derived from measurements (three are those of functionals that match molecular beams, one of them RPBE), the mean absolute error was 0.41 eV (46% of the mean size) in rev-vdW-DF2, 0.50 (55%) in r²SCAN+rVV10, 0.35 (39%) in optB88-vdW and 0.16 (18%) in RPBE. On average rev-vdW-DF2 put the 7 from the gas 0.56 eV (77%) too low, the 5 splittings on the surface 0.29 eV (31%) too low and the 3 recombinations 0.28 eV (22%) too high. In rev-vdW-DF2, 29 differences between them of over 0.2 eV (0.87 on average) were 58% off, and 86% had the right sign. So rev-vdW-DF2 missed our pass mark (0.2 eV and 25%, with differences under 50% off and 85% right in sign). RPBE met it. Trends between faces are barely tested. No measured case had a halogen, a precursor or a large ligand, or was on Mo or a silicide.", "A random 162 steps were searched again on PET-MAD alone, about three times as hard and from another seed. In rev-vdW-DF2 its top was over 0.1 eV lower (about 14% of a typical barrier) in 24, and that much higher in 11. Only 10 of the lower ones were converged saddles that lead to the products, and those were at most 0.5 eV lower.", "As a test of the program alone, VASP made r²SCAN+rVV10 single points on the same structures for 1099 steps of smaller fragments without spin. Its barriers differed from our DFT code's by a mean 0.004 eV (0.6% of their mean size), and by at most 0.03."], "outcome": "The top is a saddle that was converged on DFT's forces, with a negative curvature along its mode. DFT relaxations from its two sides gave the structures before and after it. Those could stop at 0.05 eV/Å, so either may be a shelf and no true minimum.", "top_above_the_reactants_eV": {"rev-vdW-DF2": 0.24, "r²SCAN+rVV10": 0.26, "optB88-vdW": 0.26, "RPBE": 0.29, "range": "0.05 eV, 19% of their mean size (0.02 eV without RPBE)"}, "top_above_the_free_molecule_eV": {"rev-vdW-DF2": -0.69, "r²SCAN+rVV10": -0.82, "optB88-vdW": -0.7, "RPBE": 0.15, "range": "0.97 eV, 164% of their mean size (0.13 eV without RPBE)", "signs": "differ, but only by RPBE's"}, "reaction_energy_eV": {"rev-vdW-DF2": -1.61, "r²SCAN+rVV10": -1.72, "optB88-vdW": -1.63, "RPBE": -1.41, "range": "0.31 eV, 19% of their mean size (0.11 eV without RPBE)", "signs": "agree"}, "rates": {"about": "By transition-state theory, at kT/h over the highest in free energy of the top and the two sides, with no tunnelling, diffusion or count of equivalent paths. Where two fragments meet, a constant is per site, and is to be multiplied by both coverages. The adsorbate's atoms vibrate harmonically on a rigid slab, with imaginary modes and those under 50 cm⁻¹ raised to that, which understates the entropy of what is loosely bound.", "°C": [200, 300, 400], "forward": {"rev-vdW-DF2_zero_point_change_to_the_top_eV": -0.17, "rev-vdW-DF2_prefactor_over_the_top_at_300_°C_per_s": "5.5e+12", "log10_rate_constant_per_s": {"rev-vdW-DF2": [12.0, 12.2, 12.3], "r²SCAN+rVV10": [11.8, 12.0, 12.2], "optB88-vdW": [11.7, 12.0, 12.1], "RPBE": [11.5, 11.7, 11.9], "range": [0.5, 0.5, 0.4], "range_without_RPBE": [0.3, 0.2, 0.2]}}, "backward": {"rev-vdW-DF2_zero_point_change_to_the_top_eV": -0.05, "rev-vdW-DF2_prefactor_over_the_top_at_300_°C_per_s": "2.1e+13", "log10_rate_constant_per_s": {"rev-vdW-DF2": [-5.8, -2.4, 0.0], "r²SCAN+rVV10": [-7.2, -3.6, -1.0], "optB88-vdW": [-6.3, -2.8, -0.4], "RPBE": [-4.2, -1.1, 1.1], "range": [3.0, 2.5, 2.1], "range_without_RPBE": [1.4, 1.2, 1.0]}}, "from_the_gas": {"about": "Of an ideal gas that is trapped at every collision, and then either leaves or takes this step, on 15 sites a nm².", "collisions_per_site_and_s_at_10_Pa": [12000.0, 11000.0, 10000.0], "log10_chance_per_collision": {"rev-vdW-DF2": [0.0, 0.0, 0.0], "r²SCAN+rVV10": [0.0, 0.0, 0.0], "optB88-vdW": [0.0, 0.0, 0.0], "RPBE": [-4.3, -4.2, -4.0], "range": [4.3, 4.2, 4.0], "range_without_RPBE": [0.0, 0.0, 0.0]}}}, "in_rev-vdW-DF2": {"apart": {"CH3CH2OH*": "O to 2 Mo", "CH3CH2O*": "O to 3 Mo", "H*": "H to 3 Mo"}, "along_the_path": {"before": {"eV_against_the_top_on_the_structures_mesh": -0.21, "parting_O8–H9_Å": 0.99, "bonded": "O to 2 Mo"}, "top": {"eV_against_the_top_on_the_structures_mesh": 0.0, "parting_O8–H9_Å": 1.19, "bonded": "O to 2 Mo"}, "after": {"eV_against_the_top_on_the_structures_mesh": -1.81, "parting_O8–H9_Å": 2.81, "bonded": "O to 3 Mo; H to 3 Mo"}}, "at_the_top": {"bonds_to_the_slab_Å": {"O8–Mo(s)": [2.25, 2.29]}, "own_bonds_Å": {"C1–H2": 1.1, "C1–H3": 1.1, "C1–H4": 1.1, "C1–C5": 1.51, "C5–H6": 1.1, "C5–H7": 1.1, "C5–O8": 1.47, "O8–H9": 1.19}, "bader_charge_e": -0.36, "bader_charges_e": {"C1": 0.03, "H2": 0.01, "H3": 0.01, "H4": 0.01, "C5": 0.41, "H6": 0.02, "H7": 0.03, "O8": -1.09, "H9": 0.21}, "work_function_eV": {"clean": 4.84, "with_it": 4.19}, "d_band_centre_of_the_bonded_atoms_when_clean_eV": -0.21, "largest_move_of_a_slab_atom_Å": 0.1, "wavenumbers_cm-1": "1117i 47 60 109 161 200 248 322 454 743 783 826 973 1076 1107 1237 1295 1337 1363 1429 1431 1448 2937 2943 2984 3013 3021", "structure_Å": "C1 0.00 0.00 3.90; H2 -0.04 -0.39 4.93; H3 0.07 1.10 3.95; H4 0.91 -0.39 3.41; C5 -1.24 -0.43 3.15; H6 -1.31 -1.52 3.05; H7 -2.16 -0.05 3.59; O8 -1.19 0.09 1.77; H9 -1.81 1.08 1.53; Mo(s) -2.62 -0.27 0.02; Mo(s) 0.20 -0.35 0.07"}}, "notes": ["No barrier was sought between the gas and its adsorbed state."], "run_times": ["a search for a fragment's poses with the learned potential PET-MAD (73 atoms): 307 s on 16 vCPUs (AMD EPYC).", "a search for a step's saddles with the learned potential PET-MAD (73 atoms): 911 s on 16 vCPUs (AMD EPYC).", "rev-vdW-DF2 search for a saddle and its ends in our DFT code, with the learned potential PET-MAD choosing the steps, 2 runs (73 atoms): 585 to 1,070 s each on 16 vCPUs (AMD EPYC).", "rev-vdW-DF2 relaxation of a slab in our DFT code (64 atoms): 29 s on 16 vCPUs (AMD EPYC).", "rev-vdW-DF2 single point on a slab in our DFT code, with a search for lower electronic states, 3 runs (64 to 73 atoms): 20 to 433 s each on 16 vCPUs (AMD EPYC).", "r²SCAN+rVV10 single point on a slab in our DFT code, with a search for lower electronic states, 2 runs (64 to 73 atoms): 166 to 173 s each on 16 vCPUs (AMD EPYC).", "optB88-vdW single point on a slab in our DFT code, with a search for lower electronic states, 2 runs (64 to 73 atoms): 41 to 60 s each on 16 vCPUs (AMD EPYC).", "RPBE single point on a slab in our DFT code, with a search for lower electronic states, 2 runs (64 to 73 atoms): 45 to 62 s each on 16 vCPUs (AMD EPYC).", "searches for saddles and their ends with a learned potential, and not DFT (73 atoms): 14 s on one shared H100.", "rev-vdW-DF2 force constants of an adsorbate by finite differences in our DFT code, 2 runs (73 atoms): 521 to 686 s each on 16 vCPUs (AMD EPYC)."]}